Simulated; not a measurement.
{"formula": "Mg2InVN4", "space_group": "Pmn2_1", "property": "refractive index and optical absorption", "method": {"name": "r²SCAN by independent particles, moved to HSE06's gap, without excitons, local fields, phonons or spin–orbit coupling", "program": "dft", "known_error": "In our tests on 54 crystals with direct gaps over 1.2 eV, it missed the refractive index measured below the gap by 3% on average, while Abbe numbers were about a quarter too high, and absorption near the edge was often only half the measured."}, "notes": ["The onsets share the error of HSE06's gap. In our tests on 150 semiconductors to which it gave 1 to 4 eV, HSE06 missed the measured gap by 0.3 eV on average, and was up to about 1 eV too narrow in ionic ones.", "Coordinates of k are in the reciprocal axes of the conventional cell.", "The remaining notes are on the crystal's structure and ground state.", "The gap in r²SCAN is typically 20 to 30% too narrow, by our tests."], "structure": {"cell": {"a": 6.659, "b": 5.797, "c": 5.313}, "sites": [["Mg", "4b", 0.2481, 0.1677, 0], ["In", "2a", 0, 0.3444, 0.4987], ["V", "2a", 0, 0.6735, 0.9933], ["N", "2a", 0, 0.3722, 0.0898], ["N", "2a", 0, 0.6846, 0.6562], ["N", "4b", 0.2236, 0.8234, 0.1064]], "relaxed_in": "r²SCAN", "starting_structure": "a calculated one from the Alexandria database"}, "values": {"refractive_index_at_long_wavelengths": 2.39, "electronic_permittivity": 5.69, "refractive_index_at_589_nm": 2.51, "refractive_index_at_589_nm_by_polarisation": {"along a": 2.56, "along b": 2.42, "along c": 2.54}, "birefringence_at_long_wavelengths": 0.104, "birefringence_at_589_nm": 0.134, "abbe_number": 15, "onset_of_direct_absorption_at_1_per_μm_eV": 3.74, "onset_above_band_gap_eV": 0.22, "onset_of_direct_absorption_at_10_per_μm_eV": 3.9, "direct_absorption_at_589_nm_per_μm": 0, "efficiency_of_an_ideal_solar_cell_0.5_μm_thick_by_direct_absorption_percent": 0.5}, "ground_state": {"method": "r²SCAN", "program": "dft", "energy_above_hull_meV_per_atom": 10, "magnetic_order": "none"}, "notes_on_the_results": {"notes": ["Every transition is moved up by 0.86 eV, which makes the least direct gap 3.60 eV, as in HSE06. The band gap in HSE06 is 3.53 eV, and without phonons nothing is absorbed between the two.", "The transition across r²SCAN's least direct gap, at the zone-boundary point k = (0, 0.5, 0), is forbidden or nearly so: its Kane energy 2|p|²/m is under 0.01 eV. The first transition at that point whose mean Kane energy is 1 eV or more lies 1.28 eV higher.", "Some polarisation reaches 1 per μm at 3.66 eV, and at 3.84 eV all of them do, a spread of 0.18 eV. By axis, it is first reached at 3.66 eV along a, 3.83 eV along b and 3.84 eV along c.", "Up to 11 eV, the mean ε₂, smoothed, has peaks of 7.7 at 4.4 eV, 9.1 at 5.8 eV and 9.0 at 6.8 eV."]}, "run_times": {"this_property": ["HSE06 single point with band energies (16 atoms, 54 k-points, bands at 10 k-points): 32 s on 16 vCPUs (AMD EPYC).", "r²SCAN single point with independent-particle optics, 2 runs (16 atoms, 96 k-points): 29 s (1 k-point for the optics, 35 empty bands) and 3.6 min (56 empty bands) on 4 vCPUs (AMD EPYC).", "Together these used 25 vCPU-minutes."]}}